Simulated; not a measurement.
{"material": "an amorphous solid of 24.0% Y₂O₃, 21.0% Al₂O₃, 55.0% SiO₂ by moles", "nominal_atomic_percent": {"Al": 10.77, "O": 62.82, "Si": 14.1, "Y": 12.31}, "how_its_cells_were_made": "The learned potential PET-MAD-S 1.6 cooled 6 melts of about 100 atoms (starting temperature 3700 to 4200 K) at 80 to 93 K/ps, with its pressure corrected to DFT's, to 45% of their starting temperature, and then to 300 K in a few ps. VASP, in r²SCAN+rVV10 without spin, then relaxed each glass's atoms and volume at 0 K. Springs kept the hot anions from pairing. So fast a quench leaves more disorder than a real glass has, and the composition may really crystallise or unmix.", "cells": 6, "density": {"method": "The volume that VASP's r²SCAN+rVV10 gave after the learned potential's quench.", "known_error": "It was 4% from the measured density (root mean square) in 45 oxide glasses and dense films.", "g_per_cm3": 3.51}, "thermal_conductivity": {"method": "Calculated by the harmonic theory of Allen and Feldman, in r²SCAN+rVV10 without spin, by our plane-wave PAW DFT code. That relaxed each cell's atoms again at its volume, to 0.003 eV/Å, and found its force constants by perturbation theory, at 500 eV and Γ. They were interpolated to 4×4×4 wavevectors, with the long-ranged forces of the Born charges. A mode's diffusivity sums its couplings to the others by the heat flux, and we gave that sum's delta function a Gaussian's standard deviation of 1.3 to 1.4 meV, which is four spacings of the lower half of the modes. The modes have Bose–Einstein statistics, and the structure is frozen at every temperature. Anharmonicity, the long free paths of sound waves, any electrons' heat and a film's interfaces are left out.", "known_error": "It usually reads low, and it failed its check on films. For about 55 bulk oxide glasses at room temperature, it gave a median 0.8 of the measured value, and 0.65 to 1.1 for eight in ten. About a quarter of those were measured as diffusivities, which we multiplied by our own heat capacities. For 19 oxide and nitride films the median was 0.8 too, but that range was 0.5 to 1.6, and it predicted the changes between one laboratory's films no better than assuming none. In–Zn and In–Ga–Zn oxides read 0.45 to 0.75, and no oxide of Hf or Zr could be checked. Other temperatures are nearly unchecked, and the cold values can be much lower still, as Si₃N₄'s was at 100 K.", "numerical_tests": "In tests on three to fourteen oxide cells each, other k-points, a higher cutoff or HSE06 moved the value at 300 K by under 2%. Twice the atoms moved Al₂O₃'s by 2%, and SiO₂'s by −1 ± 8%. VASP's force constants, with our own sum, agreed within 3% in two cells.", "at_300_k_w_per_m_k": 0.788, "its_standard_error_over_the_cells": 0.02, "by_cell_at_300_k_w_per_m_k": {"1": 0.806, "2": 0.738, "3": 0.871, "4": 0.827, "5": 0.755, "6": 0.733}, "thermal_diffusivity_at_300_k_mm2_per_s": 0.376, "by_temperature_w_per_m_k": {"100 K": 0.403, "150 K": 0.555, "200 K": 0.659, "250 K": 0.734, "300 K": 0.788, "400 K": 0.86, "500 K": 0.903, "600 K": 0.93}}, "minimum_thermal_conductivity": {"method": "Cahill and Pohl's formula, for comparison, with the speeds of sound from Voigt's averages of VASP's r²SCAN+rVV10 elastic constants. For those a learned potential proposed how the ions follow a strain.", "known_error": "For about 75 oxides and nitrides, the value at 300 K was a median 1.0 times the measured one, and 0.7 to 1.6 for eight in ten. Such cells' Young's moduli average about a fifth under the measured ones, so the speeds are probably a tenth low.", "longitudinal_and_transverse_speeds_km_per_s": [5.99, 3.23], "at_300_k_w_per_m_k": 1.1, "at_high_temperature_w_per_m_k": 1.2}, "thermodynamics": {"method": "Our harmonic sums over the same r²SCAN+rVV10 modes of our DFT code, at constant volume.", "known_error": "They weren't checked against measurements. They leave out anharmonicity, expansion, the glass transition and the configurational entropy.", "heat_capacity_j_per_g_k": {"100 K": 0.224, "150 K": 0.349, "200 K": 0.45, "250 K": 0.532, "300 K": 0.596, "400 K": 0.688, "500 K": 0.746, "600 K": 0.784}, "vibrational_entropy_at_300_k_j_per_k_and_mole_of_atoms": 16.3, "zero_point_energy_mev_per_atom": 87.0}, "vibrations": {"method": "Our sums over the same harmonic r²SCAN+rVV10 modes and Allen–Feldman diffusivities of our DFT code, with the cells pooled. A participation ratio is 1 where all atoms share a mode's energy equally.", "known_error": "They weren't checked against measurements. In four cells of various glasses, VASP's wavenumbers agreed within about 5 cm⁻¹ (root mean square). So small a cell describes the lowest band poorly, and overstates a localised mode's participation ratio.", "columns": ["per cent of the modes", "their mean diffusivity in mm²/s", "per cent of the conductivity at 300 K", "their mean participation ratio at Γ", "per cent of the infrared intensity at Γ, by the Born charges of every cell"], "by_wavenumber_per_cm": {"0 to 100": [6.0, 0.772, 18.3, 0.27, 0.7], "100 to 200": [15.3, 0.513, 29.8, 0.36, 3.6], "200 to 300": [15.1, 0.369, 19.8, 0.44, 6.7], "300 to 400": [13.1, 0.305, 12.7, 0.43, 8.3], "400 to 500": [11.9, 0.281, 9.2, 0.39, 11.5], "500 to 600": [8.9, 0.223, 4.6, 0.32, 9.1], "600 to 700": [6.3, 0.183, 2.2, 0.24, 6.7], "700 to 800": [5.3, 0.126, 1.0, 0.17, 8.2], "800 to 900": [5.3, 0.121, 0.7, 0.1, 15.2], "900 to 1000": [6.8, 0.158, 1.0, 0.14, 15.0], "1000 to 1100": [5.0, 0.203, 0.7, 0.12, 11.4], "1100 to 1200": [1.2, 0.157, 0.1, 0.04, 3.5]}}, "dielectric_response": {"method": "Perturbation theory in r²SCAN+rVV10 by our DFT code, on a shifted 2×2×2 mesh, with the ions' part from the harmonic modes at Γ. One soft mode can dominate that part in a cell, so these are medians over every cell.", "known_error": "These weren't themselves checked against measurements. In 356 oxide cells both constants were a median 2% above those of a method in VASP, whose static constant erred by about 25% against measured oxides. That one was 1.6 to 1.8 times too high for five of nine films with much La or Zr, and only 0.4 to 0.6 of the four highest measured constants, those of Nb₂O₅, SrTa₂O₆, LaLuO₃ and a bismuth borate.", "electronic_dielectric_constant": 2.87, "static_dielectric_constant": 9.09, "mean_born_charges_e": {"Al": 2.71, "O": -1.87, "Si": 3.16, "Y": 3.61}}, "run_times": ["r²SCAN+rVV10 relaxation, perturbation theory with a field and Allen–Feldman sums in our DFT code, 6 runs (97 to 102 atoms): 399 to 528 s each on 16 vCPUs (AMD EPYC)."]}